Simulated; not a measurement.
{"formula": "CoCN2", "space_group": "P6_3/mmc", "property": "lattice thermal conductivity", "of": {"temperature_K": 300}, "method": {"name": "the phonons' Boltzmann equation with three-phonon, four-phonon and isotope scattering but none by spins, and wave-like tunnelling between branches, on forces from r²SCAN", "program": "The DFT code, phono3py 4.13 and FourPhonon 1.3, with our own scripts for the force constants and the isotopes' scattering", "known_error": "In our test of r²SCAN near 300 K on 44 crystals that are bonded in three dimensions, it lay typically 13% above single crystals' measured values and 50% above polycrystals', and one in ten was off by a factor of 2. None of those was a metal or a magnet, or held hydrogen. Our tests used an earlier version of our scripts."}, "notes": ["The crystal is taken as perfectly ordered, and any mixing of its elements on one kind of site, as in a solid solution, would usually lower the conductivity, and greatly if their masses differ widely.", "The conductivity is a mean over directions, for the perfect lattice as it is at 0 K, whether or not that survives to this temperature.", "The force constants were fitted to the forces in 78 randomly displaced supercells, with Born charges found by perturbation theory with PBEsol+U, on the crystal as relaxed in that, with a U of 3.32 eV on Co.", "The forces are those of the antiferromagnetic state that was calculated, at 0 K. Heat that the spins carry is left out, and so is their scattering of phonons. That scattering would lower the lattice's part, above all where the spins are disordered. In our test at 300 K, MnF₂, MnO and MnTe, and NiO and Fe₂O₃ with a U, came out at 0.7 to 1.4 times their measured conductivities, but Cr₂O₃ at 3.4 times.", "The strongest bonds set the cubic forces' share, which says little of a loosely held atom.", "The carriers' medians are weighted by the heat that each mode carries, and that of the free path needn't be the product of the other two. These medians follow whichever modes still carry the heat, so more scattering can raise them.", "Branches are counted from the lowest at each wavevector.", "The phonons' mesh has 1,445 wavevectors, and a listed mode's share of the heat is that of all its equivalent wavevectors together. The modes nearest Γ also stand for the longer waves that the mesh misses, so their shares, and those of the lowest frequencies, depend on the mesh. The four-phonon rates are sampled at random, so the lifetime and share of a mode that is scattered mostly that way can be far off.", "Tunnelling between branches is in the conductivity, and is left out of the shares of the heat and of the medians.", "The heat capacity and the diffusivity too are the vibrations' alone.", "Wavevectors q are in the reciprocal axes of the conventional cell.", "The remaining notes are on the crystal's structure and ground state.", "r²SCAN can choose the wrong magnetic order, or give one to a crystal that really has none.", "r²SCAN puts the magnetic metals Cr, Fe and Co too low in energy beside many of their compounds, so this crystal's energy above the hull may be too high."], "caution": "The crystal's structure or ground state is in some doubt; see the notes after the results.", "values": {"conductivity_W_per_m_K": 9.8, "conductivity_by_axis_W_per_m_K": {"a": 8.6, "b": 8.6, "c": 12}, "isotopically_pure_conductivity_W_per_m_K": 9.8, "conductivity_in_100_nm_grains_W_per_m_K": 7.3, "conductivity_by_axis_within_one_100_nm_grain_W_per_m_K": {"a": 6.8, "b": 6.8, "c": 8.3}, "frequency_below_which_heat_is_carried_in_100_nm_grains_cm-1": {"50%": 116, "90%": 256}, "percent_of_heat_by_the_lowest_three_branches_in_100_nm_grains": 49, "lattice_thermal_diffusivity_mm2_per_s": 3.6, "isochoric_heat_capacity_MJ_per_m3_K": 2.76, "heat_carriers": {"median_free_path_nm": 18, "median_speed_km_per_s": 3.2, "median_lifetime_ps": 4.6, "percent_of_heat_capacity_that_carries_half_the_heat": 2.0}, "frequency_below_which_heat_is_carried_cm-1": {"50%": 89, "90%": 227}, "percent_of_heat_by_frequency_cm-1": {"0 to 50": 19, "50 to 100": 36, "100 to 150": 22, "150 to 200": 10, "200 to 250": 5, "250 to 300": 5, "over 300": 3}, "percent_of_heat_by_branch": {"1": 18, "2": 22, "3": 11, "4": 9, "5": 25, "6": 3, "7 to 24": 11}, "modes_that_carry_the_most_heat": [{"branch": 5, "at": "q = (1/17, 0, 1/5)", "equivalent_wavevectors": 12, "frequency_cm-1": 76, "speed_km_per_s": 9.1, "lifetime_ps": 13, "percent_of_heat": 7.7}, {"branch": 3, "at": "q = (1/17, 0, 0)", "equivalent_wavevectors": 6, "frequency_cm-1": 43, "speed_km_per_s": 5.9, "lifetime_ps": 22, "percent_of_heat": 3.0}, {"branch": 2, "at": "q = (1/17, 0, 1/5)", "equivalent_wavevectors": 12, "frequency_cm-1": 42, "speed_km_per_s": 4.5, "lifetime_ps": 21, "percent_of_heat": 3.0}, {"branch": 5, "at": "q = (0, 0, 1/5)", "equivalent_wavevectors": 2, "frequency_cm-1": 73, "speed_km_per_s": 9.9, "lifetime_ps": 20, "percent_of_heat": 2.8}, {"branch": 1, "at": "q = (1/17, 0, 0)", "equivalent_wavevectors": 6, "frequency_cm-1": 16, "speed_km_per_s": 2.4, "lifetime_ps": 110, "percent_of_heat": 2.5}, {"branch": 2, "at": "q = (2/17, 1/17, 1/5)", "equivalent_wavevectors": 24, "frequency_cm-1": 73, "speed_km_per_s": 5.0, "lifetime_ps": 8.2, "percent_of_heat": 2.1}, {"branch": 5, "at": "q = (1/17, 1/17, 1/5)", "equivalent_wavevectors": 12, "frequency_cm-1": 89, "speed_km_per_s": 6.9, "lifetime_ps": 7.6, "percent_of_heat": 2.0}, {"branch": 2, "at": "q = (0, 0, 1/5)", "equivalent_wavevectors": 2, "frequency_cm-1": 19, "speed_km_per_s": 2.5, "lifetime_ps": 190, "percent_of_heat": 1.9}], "heat_capacity_weighted_anharmonic_linewidth_percent_of_frequency": 2.6, "cubic_forces_at_classical_thermal_displacements_percent_of_harmonic": 16, "four_phonon_percent_of_heat_carrying_phonons_scattering": 15, "tunnelling_percent_of_conductivity": 5}, "structure": {"cell": {"a": 3.171, "c": 9.345}, "sites": [["Co", "2a", 0, 0, 0], ["C", "2c", "1/3", "2/3", 0.25], ["N", "4f", "1/3", "2/3", 0.1187]], "relaxed_in": "r²SCAN", "starting_structure": "a calculated one from the Materials Project"}, "ground_state": {"method": "r²SCAN", "program": "dft", "energy_above_hull_meV_per_atom": 109, "magnetic_order": "antiferromagnetic"}, "notes_on_the_results": {"notes": ["The Born charges and ε∞ were averaged over the lattice's symmetry, which moved the charges by up to 4% of the largest one.", "The isotopes' scattering is by Tamura's formula, with each atom's density of modes from our own sum over 41,666 wavevectors, in place of phono3py's widths.", "The conductivity would be 19% higher without four-phonon scattering, and unchanged in the relaxation-time approximation.", "Our own correction for the longest sound waves, which phono3py's mesh samples poorly, gives 10% of the conductivity.", "The grains' walls are taken to scatter every phonon. The conductivity in grains includes 0.48 W/(m K) of tunnelling, which was calculated again with the walls' scattering added to the modes' widths. The values by axis within one grain include tunnelling.", "Tunnelling isn't calculated again for the mean values without four-phonon scattering and with one isotope of each element, but is held at 0.48 W/(m K).", "By the fitted force constants, the lowest optical mode at Γ is 59 cm⁻¹, moving the atoms mostly perpendicular to c, with 70% of its kinetic energy on Co and 30% on N; and the lowest mode of the waves that double the cell, at A, is 43 cm⁻¹, moving the atoms mostly perpendicular to c, with 65% of its kinetic energy on Co and 28% on N. A mode can be low because its atoms are heavy, so these shares needn't show which atom is held most loosely.", "A separate calculation of its harmonic spectrum, by frozen waves, found no imaginary mode at its own wavevectors.", "The remaining notes are on the crystal's structure and ground state.", "Without a U, the gap in r²SCAN of a compound with moments on an open d shell can be several times too narrow."]}, "run_times": {"this_property": ["Drawing of randomly displaced supercells: 1 s on 4 vCPUs (AMD EPYC).", "r²SCAN single point, 66 runs (spin-polarised): from 20 s (40 atoms, 12 k-points) to 3.3 min (40 atoms, 45 k-points) on 16 vCPUs, summing to 44 min.", "r²SCAN single point, 16 runs (24 atoms, spin-polarised): from 30 s (18 k-points) to 76 s (24 k-points) on 4 vCPUs (AMD EPYC), summing to 13 min.", "PBEsol+U single point, 6 runs (8 atoms, spin-polarised): from 7 s (60 k-points, light settings) to 14 s (128 k-points) on 4 vCPUs (AMD EPYC), summing to 59 s.", "PBEsol+U search for the lowest filling of the orbitals, 3 runs (8 atoms, spin-polarised, light settings): from 6 s (30 k-points) to 32 s (50 k-points) on 4 vCPUs (AMD EPYC), summing to 46 s.", "PBEsol+U relaxation (8 atoms, 147 k-points, spin-polarised, 7 steps): 30 s on 4 vCPUs (AMD EPYC).", "PBEsol+U relaxation, 3 runs (8 atoms, spin-polarised): from 11 s (128 k-points, 6 steps) to 14 s (480 k-points, 2 steps) on 16 vCPUs (AMD EPYC), summing to 39 s.", "PBEsol+U single point with band energies, 2 runs (8 atoms, 480 k-points, spin-polarised): 10 s (bands at 52 k-points) and 16 s (bands at 394 k-points) on 16 vCPUs (AMD EPYC).", "PBEsol+U DFPT permittivity and Born charges with their ground state (8 atoms, 192 k-points, further k-points of its own for the field's response, spin-polarised): 86 s on 16 vCPUs (Intel Xeon).", "phono3py and FourPhonon, phonon Boltzmann transport with three-phonon scattering and randomly sampled four-phonon processes, after a fit of force constants to given forces (8 atoms, 1,445 three-phonon q-points): 3.4 min on 16 vCPUs (AMD EPYC).", "Together these used 14 vCPU-hours."]}}